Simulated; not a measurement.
{"formula": "PdAuAl", "space_group": "P-1", "property": "Mössbauer parameters", "of": {"nucleus": "197Au"}, "method": {"name": "r²SCAN", "program": "dft", "known_error": "Those of linear gold(I) were 11 to 38% too small, and those of square-planar gold(III) up to 1.9 mm/s off, most of all where the measured one is near zero."}, "notes": ["Spin–orbit coupling is left out, which can move the gradients at and beside Au. In our tests it moved some heavy elements' by next to nothing, and Bi's in Bi₂Se₃ by over half."], "structure": {"cell": {"a": 4.391, "b": 4.965, "c": 5.177, "alpha": 102.17, "beta": 114.12, "gamma": 104.9}, "sites": [["Pd", "2i", 0.2099, 0.2358, 0.2852], ["Au", "2i", 0.4787, 0.7728, 0.1156], ["Al", "2i", 0.1046, 0.7277, 0.3902]], "relaxed_in": "r²SCAN", "starting_structure": "a calculated one from the Alexandria database"}, "values": {"sites": {"Au": {"isomer_shift_mm_per_s": null, "quadrupole_splitting_mm_per_s": -1.36, "Vzz_1e21_V_per_m2": -11.9, "asymmetry": 0.72, "Vzz_axis": "at 82° to its shortest bond (to Al)"}}}, "ground_state": {"method": "r²SCAN", "program": "dft", "energy_above_hull_meV_per_atom": 69, "magnetic_order": "none"}, "notes_on_the_results": {"notes": ["The parameters are for atoms at rest. Velocities are for the γ ray of 77.3 keV. The splitting has the sign of eQVzz, for the ground level's tabulated quadrupole moment Q of +547 mb (Stone, IAEA, INDC(NDS)-0833, 2021).", "At Au the isomer shift comes out as +1.97 mm/s.", "By Löwdin's projections in the DFT code, Au's d orbitals hold 9.64 electrons, and dxy + dx²−y² − (dxz + dyz)/2 − dz² is −0.02, with z along the axis of Vzz. These counts move charge from anions to cations, so they compare only between sites with like neighbours, and to about 0.03 electron. A positive imbalance makes Vzz more positive, but uneven p orbitals, which aren't counted, often outweigh it.", "The isomer shift is against a source in Pt, from the density at the nucleus by a straight line that is fitted to the measured shifts of 12 sites. It misses those by nearly a fifth of their range, so the shift isn't given as a value.", "The remaining notes are on the crystal's structure and ground state.", "The crystal lies 69 meV per atom above another structure of this formula, one built by analogy with a form of PdAuGa, in space group P-62m."]}, "run_times": {"this_property": ["r²SCAN single point with electric field gradients (6 atoms, 4,480 k-points): 2.1 min on 16 vCPUs (Intel Xeon).", "r²SCAN single point with electric field gradients on a coarser k-mesh as a check (6 atoms, 2,112 k-points): 1.9 min on 4 vCPUs (Intel Xeon).", "r²SCAN single point (6 atoms, 990 k-points): 21 s on 16 vCPUs (Intel Xeon).", "Together these used 47 vCPU-minutes."]}}